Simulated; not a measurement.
{"formula": "CsRbCu2S2", "space_group": "P2_1/m", "property": "band gap under pressure", "method": {"name": "r²SCAN+rVV10, from cells of slightly less and more volume with the shape and atoms relaxed, at 0 K", "program": "dft", "known_error": "In our tests of r²SCAN on nine mostly stiff crystals without moments, the gap's dE/d ln V was on average 1.0 eV from the measured one and its dE/dP 7 meV per GPa, though a soft crystal's error per GPa can be many times that."}, "notes": ["The remaining notes are on the crystal's structure and ground state.", "r²SCAN+rVV10 puts Cu's and Ag's filled d levels too high, so such a compound's gap is typically 0.6 to 1.1 eV too narrow, and can close."], "structure": {"cell": {"a": 7.722, "b": 4.983, "c": 10.162, "beta": 108.86}, "sites": [["Cs", "2e", 0.2076, 0.25, 0.428], ["Rb", "2e", 0.1976, 0.25, 0.925], ["Cu", "4f", 0.496, 0.5001, 0.2364], ["S", "2e", 0.7347, 0.25, 0.2972], ["S", "2e", 0.7429, 0.25, 0.8208]], "relaxed_in": "r²SCAN+rVV10", "starting_structure": "a guess, made by putting other elements into another crystal's structure, and relaxing or resizing it with learned potentials"}, "values": {"gap_slope_with_pressure_meV_per_GPa": -70.5, "gap_slope_with_log_volume_eV": 1.38, "least_direct_gap_slope_with_log_volume_eV": 1.38, "hydrostatic_bulk_modulus_GPa": 19.5}, "ground_state": {"method": "r²SCAN+rVV10", "program": "dft", "energy_above_hull_meV_per_atom": 1, "band_gap_eV": 1.72, "magnetic_order": "none"}, "notes_on_the_results": {"notes": ["With 2% less and more volume (steps of 0.02 in ln V), and the shape and atoms relaxed, the pressure changes by +0.41 and −0.37 GPa, which is a bulk modulus of 19.5 GPa. Each 1% of volume changes a by 0.25%, b by 0.20% and c by 0.61%, and the angles too.", "The r²SCAN+rVV10 gap changes by −28 meV when squeezed and by +27 meV when stretched, so dE/d ln V is 1.38 eV and dE/dP is −70.5 meV per GPa.", "The gap stays direct, so the least direct gap has nearly the same slope."]}, "run_times": {"this_property": ["r²SCAN+rVV10 relaxation in a fixed cell, 9 runs (12 atoms, 120 k-points): from 8 s (1 step) to 68 s (3 steps) on 16 vCPUs (Intel Xeon), summing to 4.3 min.", "r²SCAN+rVV10 single point with band energies, 3 runs (12 atoms, 32 k-points, bands at 54 k-points): 11 s each on 16 vCPUs (Intel Xeon), summing to 33 s.", "Together these used 77 vCPU-minutes."]}}